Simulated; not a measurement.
{"formula": "W3Te2Se4", "space_group": "P3m1", "property": "band gap", "method": {"name": "HSE06, without phonons or spin–orbit coupling, but for the values that name the coupling", "program": "dft", "known_error": "In our tests on 150 semiconductors to which it gave 1 to 4 eV, HSE06 missed the measured gap by 0.3 eV on average, and was up to about 1 eV too narrow in ionic ones."}, "notes": ["The change that spin–orbit coupling makes to the gap is from HSE06 made self-consistent with it.", "In our tests on 16 gaps under 4 eV, HSE06 with the coupling was 0.2 eV narrower than measured on average, and it can be 1 eV narrower in an ionic crystal."], "structure": {"cell": {"a": 3.373, "c": 20.928}, "sites": [["W", "1a", 0, 0, 0], ["W", "1a", 0, 0, 0.3598], ["W", "1b", "1/3", "2/3", 0.6708], ["Te", "1b", "1/3", "2/3", 0.0892], ["Te", "1b", "1/3", "2/3", 0.9108], ["Se", "1a", 0, 0, 0.5925], ["Se", "1a", 0, 0, 0.7492], ["Se", "1b", "1/3", "2/3", 0.2814], ["Se", "1b", "1/3", "2/3", 0.4381]], "relaxed_in": "r²SCAN+rVV10", "starting_structure": "a calculated one from the Alexandria database"}, "values": {"band_gap_eV": 1.09, "gap_type": "direct", "valence_top_at": "H", "conduction_bottom_at": "H", "least_direct_gap_eV": 1.09, "band_gap_with_spin_orbit_eV": 0.76, "least_direct_gap_with_spin_orbit_eV": 0.76}, "ground_state": {"method": "r²SCAN+rVV10", "program": "dft", "energy_above_hull_meV_per_atom": 50, "band_gap_eV": 0.79, "band_gap_with_spin_orbit_eV": 0.55, "magnetic_order": "none"}, "notes_on_the_results": {"notes": ["The conduction bands are as low at K, to within 0.01 eV."]}, "run_times": {"this_property": ["HSE06 single point with band energies, 2 runs (9 atoms): 21 s (25 k-points, bands at 2 k-points) and 69 s (144 k-points, bands at 4 k-points) on 16 vCPUs (AMD EPYC).", "HSE06+SOC single point with band energies (9 atoms, 25 k-points, bands at 2 k-points): 3.1 min on 16 vCPUs (AMD EPYC).", "Together these used 73 vCPU-minutes."]}}